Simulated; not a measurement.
{"formula": "Sb2Se3", "space_group": "Pnma", "property": "the electronic and static permittivities, Born charges and optical vibrations at Γ", "method": {"name": "the dielectric response, starting from the crystal as relaxed in r²SCANh", "program": "our DFT code", "as_run": ["Our DFT code calculated the response to a field and the vibrations at Γ by perturbation theory in r²SCANh, for the relaxed crystal. The force constants come from a coarser k-mesh than usual, and are corrected by the change that r²SCAN shows between the two."], "in_general": "Perturbation theory gives the electronic permittivity and, except in most magnets, the Born charges. Where it can't take the ground state's functional, another stands in. Harmonic vibrations give the ions' part. Against measurements, r²SCAN's electronic permittivity was typically 5% off (HSE06's 2%), at worst 31% high or 66% low, and the top frequency 3%. Across 120 crystals, r²SCAN's static permittivity was typically 4% off below 20, and 21% above. Our DFT code gives the electrons' response and force constants. A repeat uses VASP. Our own scripts take slopes where runs give only forces or Berry phases, impose symmetry and sum rules, find the modes, and apply Gonze and Lee's formulas."}, "notes": ["Our DFT code calculated the response to a field and the vibrations at Γ by perturbation theory in r²SCANh, for the relaxed crystal. The force constants come from a coarser k-mesh than usual, and are corrected by the change that r²SCAN shows between the two."], "caution": "Some of these results are doubtful; see the notes after them.", "values": {"electronic_permittivity": null, "static_permittivity": null, "refractive_index": null, "birefringence": null, "lowest_optical_vibration_at_Γ_in_cm⁻¹": null, "highest_vibration_at_Γ_without_the_longitudinal_shift_in_cm⁻¹": null, "highest_vibration_at_Γ_with_the_longitudinal_shift_in_cm⁻¹": null}, "structure": {"cell": {"a": 12.423, "b": 3.984, "c": 11.869}, "sites": [["Sb", "4c", 0.0396, 0.25, 0.1717], ["Sb", "4c", 0.3616, 0.25, 0.9636], ["Se", "4c", 0.0507, 0.25, 0.6245], ["Se", "4c", 0.2043, 0.25, 0.311], ["Se", "4c", 0.3714, 0.25, 0.5562]], "relaxed_in": "r²SCANh", "starting_structure": "a measured one from the Crystallography Open Database"}, "notes_on_the_results": {"notes": ["This tool's values are printed only as calculated, and are too unsure to count as results. The response to a field didn't converge with the k-points of our usual mesh, and a run on a finer one gave no result.", "Electronic permittivity ε∞, with the ions held: 6.98 along a, 13.75 along b and 11.93 along c, with a mean of 10.88. Well below the gap and above the vibrations, the mean gives a refractive index of 3.299, and the birefringence is 1.066.", "Born charges in e, as means over directions: Sb1 +3.96 (principal values +1.20, +4.92 and +5.77), Sb2 +4.36 (principal values +1.97, +3.99 and +7.12), Se1 −2.89 (principal values −3.88, −3.65 and −1.15), Se2 −2.62 (principal values −3.85, −3.16 and −0.84), Se3 −2.81 (principal values −4.31, −3.15 and −0.98).", "Static permittivity, with the ions free and the cell held: 9.27 along a, 113 along b and 54.3 along c, with a mean of 58.9. Of the 48.0 that the ions add to the mean, 18.3 comes from the vibration at 40 cm⁻¹ (kinetic energy 83% Sb and 17% Se), 13.8 from that at 78 cm⁻¹ (65% Se and 35% Sb) and 5.69 from that at 68 cm⁻¹ (57% Sb and 43% Se). The lowest vibration that adds 0.1 or more is at 24 cm⁻¹ (56% Se and 44% Sb), and adds 0.14. The polar vibrations' mean frequency, weighted by what each adds and taken over inverse squares, is 46 cm⁻¹.", "Optical vibrations at Γ, without the longitudinal shift, run from 15 to 242 cm⁻¹, and number 57. The lowest one's kinetic energy is 60% Sb and 40% Se, and the highest one's 58% Se and 42% Sb. With the field that a long polar wave brings, the highest frequency in any direction is 244 cm⁻¹.", "The lowest frequency is too near zero to tell whether the crystal would distort, since for such a vibration a real one under 20 cm⁻¹ can't be told from an imaginary one."], "on_the_method": {"caveats": ["This tool's values are printed only as calculated, and are too unsure to count as results.", "The lowest frequency is too near zero to tell whether the crystal would distort, since for such a vibration a real one under 20 cm⁻¹ can't be told from an imaginary one."]}}, "run_times": {"this_calculation": ["Our DFT code, r²SCANh DFPT Γ-point phonons with their ground state (20 atoms, 6 k-points): 16 min on 32 vCPUs (AMD EPYC).", "Our DFT code, r²SCAN DFPT Γ-point phonons with their ground state, 2 runs (20 atoms): 3.0 min (6 k-points) and 15 min (40 k-points) on 16 vCPUs (AMD EPYC).", "Our DFT code, r²SCANh single point (20 atoms, 20 k-points): 2.7 min on 16 vCPUs (AMD EPYC).", "Our DFT code, r²SCANh DFPT permittivity and Born charges with their ground state (20 atoms, 20 k-points): 36 min on 32 vCPUs (Intel Xeon).", "Our DFT code, r²SCAN DFPT permittivity and Born charges with their ground state, 2 runs (20 atoms): 5.3 min (20 k-points) and 13 min (40 k-points, 576-point k-mesh for the field's response in a reduced basis) on 16 vCPUs.", "Our DFT code, r²SCANh DFPT permittivity and Born charges with their ground state, unfinished (20 atoms, 48 k-points): 10 h on 32 vCPUs (Intel Xeon).", "Together these used 358 vCPU-hours."]}}